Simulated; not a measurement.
{"formula": "Ca4DyO(BO3)3", "space_group": "Cm", "property": "dielectric response", "method": {"name": "r²SCAN perturbation theory, at 0 K", "program": "our DFT code", "known_error": "In our tests against measurements, in r²SCAN, electronic permittivities of main-group and closed-shell compounds were typically 4% too high (65 crystals), and static ones under 20 were 4% off (85, mostly measured at room temperature); in oxides with 4f in the core, three electronic ones were within 7% and four static ones under 30 were 1 to 22% off."}, "notes": ["The indices and the reflectance, at normal incidence, hold well below the gap and above the vibrations, and the polarisability is by Clausius and Mossotti's relation. A single permittivity is a mean over directions, and the single index and the reflectance follow from the mean electronic permittivity. The principal indices are listed lowest first, and the birefringence is their spread.", "Tensors have x along a and y in the plane of a and b, and a Born tensor is that of the atom at its site's listed position, with a row for each direction of the field. An element's sites are numbered in the structure's order.", "The listed frequencies are harmonic, at Γ and transverse, with each degenerate set given once. Stability away from Γ wasn't calculated.", "The static permittivity is for a cell that keeps its shape, so it leaves out any part from a piezoelectric strain.", "The remaining notes are on the crystal's structure and ground state.", "Dy is calculated as trivalent, with its 4f electrons held in the core, so their moment and levels are left out. Its PAW file is pslibrary's, regenerated with an added f projector that was set by agreement with VASP.", "The gap in r²SCAN is usually too narrow, but the 4f levels that are left out, above all Pr's and Tb's, can really lie inside a wide gap, and make the real one narrower still."], "structure": {"cell": {"a": 8.057, "b": 15.962, "c": 3.525, "beta": 101.24}, "sites": [["Ca", "4b", 0, 0.112, 0], ["Ca", "4b", 0.1206, 0.317, 0.3254], ["Dy", "2a", 0.3612, 0, 0.6748], ["B", "2a", 0.7315, 0, 0.372], ["B", "4b", 0.3085, 0.1937, 0.754], ["O", "2a", 0.1896, 0, 0.0958], ["O", "2a", 0.557, 0, 0.2755], ["O", "4b", 0.1498, 0.1727, 0.5572], ["O", "4b", 0.318, 0.4253, 0.4201], ["O", "4b", 0.3304, 0.2681, 0.9526], ["O", "4b", 0.4445, 0.1407, 0.7485]], "relaxed_in": "r²SCAN", "starting_structure": "a calculated one from the Open Quantum Materials Database"}, "values": {"static_permittivity": 10.2, "electronic_permittivity": 3.03, "ionic_permittivity": 7.17, "refractive_index": 1.74, "principal_refractive_indices": [1.718, 1.748, 1.755], "birefringence": 0.037, "reflectance_below_the_gap": 0.073, "electronic_polarisability_Å3_per_formula_unit": 21.4, "static_permittivity_tensor": [[8.97, 0, 0.96], [0, 11.4, 0], [0.96, 0, 10.2]], "electronic_permittivity_tensor": [[3.05, 0, 0.05], [0, 3.05, 0], [0.05, 0, 2.98]], "born_charges_e": [{"site": "Ca1", "mean": 2.43, "tensor": [[2.51, -0.12, 0.04], [-0.1, 2.35, -0.01], [0.05, -0.04, 2.42]]}, {"site": "Ca2", "mean": 2.38, "tensor": [[2.38, -0.11, 0.03], [-0.1, 2.41, -0.07], [0.02, -0.05, 2.34]]}, {"site": "Dy", "mean": 3.7, "tensor": [[3.26, 0, -0.28], [0, 3.57, 0], [-0.24, 0, 4.27]]}, {"site": "B1", "mean": 2.09, "tensor": [[2.87, 0, 0.6], [0, 2.83, 0], [0.53, 0, 0.56]]}, {"site": "B2", "mean": 1.95, "tensor": [[2.31, -0.38, 0.54], [-0.42, 2.21, 0.78], [0.55, 0.76, 1.31]]}, {"site": "O1", "mean": -2.31, "tensor": [[-2.32, 0, 0.1], [0, -1.89, 0], [0.08, 0, -2.73]]}, {"site": "O2", "mean": -2.04, "tensor": [[-2.87, 0, -0.24], [0, -1.45, 0], [-0.2, 0, -1.79]]}, {"site": "O3", "mean": -1.86, "tensor": [[-2.06, -0.22, -0.45], [-0.21, -1.72, -0.12], [-0.43, -0.13, -1.79]]}, {"site": "O4", "mean": -1.88, "tensor": [[-1.96, 0.41, -0.15], [0.4, -2.31, 0.11], [-0.14, 0.08, -1.36]]}, {"site": "O5", "mean": -1.86, "tensor": [[-1.64, 0, -0.11], [0.01, -2.29, -0.47], [-0.11, -0.49, -1.65]]}, {"site": "O6", "mean": -1.88, "tensor": [[-2.03, 0.31, 0.01], [0.28, -2.18, -0.19], [-0.03, -0.12, -1.42]]}], "infrared_active_frequencies_cm-1": [56, 94, 106, 112, 127, 136, 144, 152, 162, 174, 198, 213, 239, 244, 245, 249, 253, 262, 271, 282, 294, 296, 300, 303, 303, 310, 312, 323, 330, 340, 379, 386, 464, 589, 598, 602, 611, 624, 631, 738, 744, 747, 938, 940, 951, 1232, 1258, 1274, 1293, 1316, 1356], "permittivity_that_each_adds": [0.04, 0.37, 0.01, 0.26, 0.07, 0.76, 0.1, 0.11, 0.19, 0.41, 0.2, 0.26, 0.24, 0.52, 0.01, 0.15, 0.55, 0.05, 0.02, 0.17, 0.24, 0.04, 0.43, 0.05, 0.03, 0.17, 0.02, 0.65, 0.25, 0.06, 0.02, 0.19, 0.08, 0.01, 0.0, 0.0, 0.01, 0.0, 0.01, 0.02, 0.01, 0.04, 0.0, 0.0, 0.0, 0.1, 0.15, 0.09, 0.0, 0.0, 0.0], "other_optical_frequencies_cm-1": [], "highest_polar_longitudinal_frequency_cm-1": 1365}, "ground_state": {"method": "r²SCAN", "program": "our DFT code", "energy_above_hull_meV_per_atom": 3, "magnetic_order_without_4f_moments": "none"}, "notes_on_the_results": {"notes": ["Of the 7.17 that the ions add to the mean permittivity, 0.76 comes from the vibration at 136 cm⁻¹ (kinetic energy 49% Ca and 40% O) and 0.65 from that at 323 cm⁻¹ (61% O and 32% Ca). The lowest vibration that adds 0.1 or more is at 94 cm⁻¹ (52% Dy, 27% O and 18% Ca), and adds 0.37. The polar vibrations' mean frequency, weighted by what each adds and taken over inverse squares, is 189 cm⁻¹. That leaves out those under 94 cm⁻¹, which together add only 0.04.", "The lowest optical vibration's kinetic energy is 47% O, 30% Ca and 22% Dy, and the highest one's 70% B and 30% O."]}, "run_times": {"this_property": ["Our DFT code, r²SCAN DFPT Γ-point phonons, permittivity and Born charges with their ground state (18 atoms, 48 k-points): 8.5 min on 16 vCPUs (AMD EPYC)."]}}